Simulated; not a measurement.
{"formula": "Hf6AuAs2", "space_group": "P-62m", "property": "optical response and colour of a metal", "method": {"name": "r²SCAN", "program": "dft", "known_error": "In our tests on 21 metals, its reflectance near 633 nm missed the measured one by 4 percentage points in the median, but by 19 to 28 in copper, TiN and AuAl₂, and in an earlier test by 38 in VN."}, "notes": ["The spectrum is that of independent particles, without local fields or spin–orbit coupling. The free electrons' damping isn't calculated, but taken as 0.1 eV. The transitions between bands are smeared by 0.1 eV, and their lifetimes, which would smooth peaks and dips, are left out.", "A reflectance is a flat surface's at normal incidence, and the colour is that of its mirror reflection in daylight. They and ε are means over polarisations. The film is free-standing and has that mean ε, and the sunlight is AM1.5G. The sphere is far smaller than the wavelength, and a value for a range is a mean over photon energy.", "The lowest plasmon is taken as the first energy at which ε₁ rises through zero with an ε₂ under 2, or under 5 if that zero is sharp. The strongest peak of energy loss can lie far higher. Over 8 eV ε₁ often grazes zero, so the plasmon can be many eV wide, and another zero could have counted. Its energy hasn't been tested against measurement."], "structure": {"cell": {"a": 7.456, "c": 3.682}, "sites": [["Hf", "3f", 0.4108, 0, 0], ["Hf", "3g", 0.7374, 0, 0.5], ["Au", "1a", 0, 0, 0], ["As", "2d", "1/3", "2/3", 0.5]], "relaxed_in": "r²SCAN", "starting_structure": "a calculated one from the Alexandria database"}, "values": {"unscreened_plasma_energy_of_free_electrons_eV": 3.3, "least_unscreened_plasma_energy_over_polarisations_eV": 1.97, "polarisation_of_plasmon_and_onset": "along c", "lowest_plasmon_eV": 18.05, "interband_onset_eV": null, "reflectance_percent": {"450 nm": 49, "550 nm": 53, "633 nm": 56, "650 nm": 57}, "permittivity_at_633_nm": {"ε1": 0.66, "ε2": 24}, "interband_ε2": {"0.5 eV": 57, "0.75 eV": 24, "1 eV": 25, "1.25 eV": 27, "1.5 eV": 29, "2 eV": 23, "3 eV": 15, "5 eV": 11}, "colour_CIELAB": {"L*": 78, "a*": -1, "b*": 4, "C*": 4}, "sunlight_absorbed_by_an_opaque_piece_percent": 45, "daylight_through_a_10_nm_film_percent": 22, "width_of_hyperbolic_range_eV": 0.0, "absorption_of_a_small_sphere_in_water_um2_per_um3": {"400 to 700 nm": 14, "700 to 1350 nm": 4.2}, "mean_interband_ε2_from_800_to_2500_nm": 29}, "ground_state": {"method": "r²SCAN", "program": "dft", "energy_above_hull_meV_per_atom": 80, "magnetic_order": "none"}, "notes_on_the_results": {"notes": ["The free electrons' plasma energy is 3.30 eV (2.0 across c and 5.0 along c). The plasmon is given for light polarised along c, where the crystal conducts best. That polarisation's ε₁ first rises through zero at 1.02 eV, but with an ε₂ of 23 that is too damped to count as a plasmon. The lowest zero that is sharp, or has little loss, is the plasmon at 18.05 eV.", "For light polarised along c, the ε₂ of the transitions between bands is already over 1 at 0.3 eV, the lowest energy that is looked at, so no onset is given. A clear window, in which it stays under 1 just above the plasmon, is looked for only where the plasmon lies under 5 eV.", "At 633 nm, by axis, ε is 4.8 + 22i across c and −7.7 + 27i along c. Depending on the polarisation, it reflects 52% across c and 64% along c, a contrast of 11 points by the unrounded values.", "The absorption of a small sphere of it in water has no strong, clear peak between 0.5 and 5 eV, but rises to 42 μm² per μm³ by 5 eV. The sphere's plasmon needs ε₁ near −3.5 and a small ε₂.", "From 1.76 eV to 2.79 eV, ε₁ is negative for one polarisation and positive for another, and that is the widest of several such stretches. But to count as hyperbolic it has to be larger in size than ε₂ in both, and no such range is 0.05 eV wide. Within that stretch it comes nearest at 2.16 eV, where ε is 5.8 + 21i across c and −5.3 + 18i along c."]}, "run_times": {"this_property": ["r²SCAN single point with independent-particle optics (9 atoms, 432 k-points, 186 bands, k·p interpolation between the k-points): 1.7 min on 4 vCPUs (Intel Xeon)."]}}